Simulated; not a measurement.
{"formula": "Ge2SeS", "space_group": "R3m", "property": "Seebeck coefficient against doping and temperature", "of": {"carriers": "electrons"}, "method": {"name": "Boltzmann equation at a constant relaxation time, on HSE06's bands with spin–orbit coupling, as our own script fitted them to its levels and r²SCAN's", "program": "The DFT code and BoltzTraP2 26.3.1", "known_error": "In our tests on 16 doped crystals with gaps under 1 eV in r²SCAN, it missed 66 measured coefficients by 20 μV/K in the median, and nine in ten by under 70. Our checks add no k-points between the lines that a note describes, so a value can occasionally be off by several times what they show, above all where many bands cross near an edge, as in a supercell."}, "notes": ["Each mass is that of one parabolic band with as many electrons and the same conductivity or Seebeck coefficient. Those are of the electrons alone, and count the undoped crystal's own among them.", "The values without an axis are for grains of all orientations side by side.", "While one sign of carrier conducts, the coefficient depends on how the relaxation time changes with energy, and not on its length. The second set of values has scattering in proportion to the density of states, which in doped crystals missed measurements by more, nearly always falling short, and sometimes had the wrong sign.", "The highest power factor is sought among the dopings of 10¹⁷ to 10²¹ per cm³ that give the coefficient the carriers' own sign, and leave the Fermi level within 0.5 eV of the gap.", "Doping only moves the Fermi level in the static crystal's bands, which is crude at 10²¹ per cm³. Phonon drag and polarons are left out, and whether the crystal can be so doped or so heated isn't calculated."], "caution": "Some of these results are doubtful; see the notes after them.", "values": {"net_doping_per_cm3": [1e+18, 1e+19, 1e+20, 1e+21], "seebeck_coefficient_microvolt_per_K": {"300 K": [-512, -317, -144, -35], "600 K": [-588, -412, -222, -70], "900 K": [-197, -428, -270, -103]}, "seebeck_coefficient_with_scattering_by_density_of_states_microvolt_per_K": {"300 K": [-437, -246, -95, -22], "600 K": [-506, -352, -172, -42], "900 K": [49, -335, -219, -60]}, "seebeck_coefficient_by_axis_microvolt_per_K": {"a": {"300 K": [-512, -317, -144, -36], "600 K": [-601, -412, -222, -72], "900 K": [-389, -449, -272, -106]}, "c": {"300 K": [-512, -317, -144, -34], "600 K": [-555, -411, -221, -67], "900 K": [59, -377, -266, -95]}}, "conductivity_over_relaxation_time_1e18_per_ohm_m_s": {"300 K": [0.082, 0.81, 7.8, 63], "600 K": [0.077, 0.74, 7.2, 62], "900 K": [0.27, 0.74, 6.8, 60]}, "conductivity_over_relaxation_time_by_axis_1e18_per_ohm_m_s": {"a": {"300 K": [0.088, 0.87, 8.4, 68], "600 K": [0.082, 0.8, 7.8, 67], "900 K": [0.23, 0.78, 7.4, 65]}, "c": {"300 K": [0.069, 0.69, 6.6, 53], "600 K": [0.066, 0.63, 6.1, 51], "900 K": [0.34, 0.65, 5.7, 49]}}, "undoped_seebeck_coefficient_microvolt_per_K": {"300 K": null, "600 K": -107, "900 K": -82}, "undoped_seebeck_coefficient_with_scattering_by_density_of_states_microvolt_per_K": {"300 K": null, "600 K": 177, "900 K": 150}, "undoped_seebeck_coefficient_by_axis_microvolt_per_K": {"a": {"300 K": -805, "600 K": -440, "900 K": -315}, "c": {"300 K": null, "600 K": 238, "900 K": 168}}, "undoped_conductivity_over_relaxation_time_1e18_per_ohm_m_s": {"300 K": 1.3e-05, "600 K": 0.018, "900 K": 0.25}, "undoped_conductivity_over_relaxation_time_by_axis_1e18_per_ohm_m_s": {"a": {"300 K": 9.5e-06, "600 K": 0.014, "900 K": 0.2}, "c": {"300 K": null, "600 K": 0.026, "900 K": 0.36}}, "undoped_carriers_of_each_sign_per_cm3": {"300 K": 87000000000000.0, "600 K": 1.3e+17, "900 K": 2e+18}, "fermi_level_above_the_conduction_band_bottom_eV": {"300 K": [-0.08, -0.02, 0.06, 0.28], "600 K": [-0.23, -0.11, 0.02, 0.27], "900 K": [-0.33, -0.22, -0.03, 0.25]}, "conductivity_mass_in_electron_masses": {"300 K": [0.35, 0.35, 0.36, 0.45], "600 K": [0.38, 0.38, 0.39, 0.46], "900 K": [0.41, 0.41, 0.41, 0.47]}, "seebeck_mass_in_electron_masses": {"300 K": [1.2, 1.2, 1.2, 1.2], "600 K": [1.2, 1.2, 1.2, 1.2], "900 K": [1.2, 1.2, 1.2, 1.2]}, "highest_power_factor_over_relaxation_time_1e10_W_per_m_K2_s": {"300 K": 16, "600 K": 41, "900 K": 68}, "doping_at_that_power_factor_per_cm3": {"300 K": 1e+20, "600 K": 3e+20, "900 K": 5e+20}, "seebeck_coefficient_at_that_power_factor_microvolt_per_K": {"300 K": -132, "600 K": -148, "900 K": -149}, "gap_of_these_bands_eV": 0.64}, "structure": {"cell": {"a": 3.591, "c": 26.787}, "sites": [["Ge", "3a", 0, 0, 0], ["Ge", "3a", 0, 0, 0.164], ["Se", "3a", 0, 0, 0.5513], ["S", "3a", 0, 0, 0.3819]], "relaxed_in": "r²SCAN+rVV10", "starting_structure": "a calculated one from the Alexandria database"}, "ground_state": {"method": "r²SCAN+rVV10", "program": "dft", "energy_above_hull_meV_per_atom": 96, "magnetic_order": "none"}, "notes_on_the_results": {"notes": ["The bands are r²SCAN's, corrected by a fit to HSE06's own levels at 52 k-points. Near the edges the fit misses a point that is left out of it by about 2 meV, on average.", "The bands have a gap of 0.64 eV, against a gap of 0.38 eV in r²SCAN with spin–orbit coupling.", "Within 0.3 eV of their bottom, the conduction bands have minima at a point near k = (0.41, 0, 0.81) (6 valleys, in one spin–orbit branch) and at a point near k = (0.41, 0, 0.81) (6 valleys, in one spin–orbit branch, 0.02 eV higher). Here k is in the reciprocal axes of the conventional cell. Valleys with a barrier of under 15 meV between them count as one. Where the coupling parts the spins, a valley that is named for a point may lie beside it. Where two bands cross, the interpolation can make the crossing look like a valley.", "The sums count the calculated bands' states within 1.2 eV of the band edges, with BoltzTraP2's limit on the Fermi function's argument (fd._FD_XMAX) set to 60. For the second set, our script finds the mean squared velocity at each energy in bins of 0.005 meV, on up to eight randomly shifted k-meshes.", "BoltzTraP2 interpolated the bands from 945 k-points that symmetry leaves distinct, and misses further points near the edges by about 1 meV. The crystal's lattice planes lie up to 8.9 Å apart, so each k-point near a band edge was put on a line of 12 across the zone, at right angles to those planes. As a check, the sums were repeated with lines of half as many, and with a Fourier series that is smoother from one line to the next, each time with other random shifts. That changes the given tables of Seebeck coefficients and conductivities by 5% or less, with a coefficient's size taken as at least 86 μV/K and at most 500. Any that it changes by over 5%, or doesn't give, is null, as is an axis's coefficient wherever its conductivity is. So is any mass or power factor that rests on one, or itself changes by over 10%, or whose best doping isn't settled.", "The undoped crystal's own electrons and holes change the coefficient by 10 μV/K or more up to 10¹⁸ per cm³ at 600 K and up to 10¹⁹ at 900 K, and the second set's often at heavier doping and lower temperature too. Those values hang on the gap, and on giving electrons and holes the same relaxation time.", "The undoped values hang on the gap, and the coefficient above all on the assumption that electrons and holes have the same relaxation time. At 600 and 900 K the two sets disagree even in its sign, so the bands alone don't settle it. At 300 K they hold only for a perfect crystal, since a real one's defects can outnumber so few carriers.", "The remaining notes are on the crystal's structure and ground state.", "Another structure of this formula, one from the Materials Project in space group Pmc2_1, lies 65 meV per atom below the crystal.", "In r²SCAN+rVV10, a gap as narrow as this crystal's is often half the real one, or less."]}, "run_times": {"this_property": ["r²SCAN single point, 2 runs (4 atoms): 6 s (100 k-points) and 9 s (432 k-points) on 4 vCPUs (AMD EPYC).", "r²SCAN single point with band energies, 2 runs (4 atoms, 338 k-points): 9 s (bands at 26 k-points) and 13 s (bands at 145 k-points) on 4 vCPUs (AMD EPYC).", "r²SCAN+SOC single point with band energies, 4 runs (4 atoms, 256 k-points): from 16 s (bands at 14 k-points) to 22 s (bands at 49 k-points) on 4 vCPUs (AMD EPYC), summing to 70 s.", "r²SCAN+SOC single point with band energies, 2 runs (4 atoms, 256 k-points): 12 s (bands at 130 k-points) and 15 s (bands at 177 k-points) on 16 vCPUs (AMD EPYC).", "Gaussian-process model of a hybrid's correction to the bands, 3 runs: 1 to 2 s each on 4 vCPUs (AMD EPYC), summing to 4 s.", "HSE06+SOC single point with band energies, 2 runs (4 atoms, 100 k-points, light settings): 72 s (bands at 17 k-points) and 76 s (bands at 21 k-points) on 16 vCPUs (AMD EPYC).", "r²SCAN+SOC single point with band energies, 3 runs (4 atoms, 256 k-points, bands at 210 k-points): 39 to 44 s each on 16 vCPUs (Intel Xeon), summing to 2.1 min.", "BoltzTraP2, band interpolation and Boltzmann transport, 3 runs (4 atoms, 6 bands): from 26 s to 59 s (both of those: 945 irreducible k-points) on 4 vCPUs (AMD EPYC), summing to 2.2 min.", "BoltzTraP2, band interpolation and search for valleys (4 atoms, 6 bands, 321 irreducible k-points): 22 s on 4 vCPUs (AMD EPYC).", "Together these used 97 vCPU-minutes."]}}